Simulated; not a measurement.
{"material": "amorphous Zn₅₄Ga₂₉Al₁₇ oxide", "family": "amorphous oxide semiconductors", "design": {"base": "Zn", "second": "Al", "second_percent": 17, "third": "Ga", "third_percent": 29, "fourth": null, "fourth_percent": 0}, "nominal_atomic_percent": {"Al": 7.62, "Ga": 13.0, "O": 55.16, "Zn": 24.22}, "method": "One cell of this glass, which learned potentials quenched from the melt and DFT then relaxed. One cell's values scatter about the glass's. Springs kept the hot anions from pairing. So fast a quench leaves more disorder than a real glass has, and the composition may really crystallise or unmix. VASP then calculated the cells in r²SCAN+rVV10 at one k-point, without spin. A cell counts as relaxed if no force is over 0.15 eV/Å. A learned potential proposes how the ions follow a strain or a field, and directions in which it slides are pinned. That can leave one cell's modulus a fifth too high. The moduli are Voigt's averages, an upper bound. Neighbours are counted within 1.32 times the cation's usual distance to its three nearest anions, and their means are over the cations. The mean bond length averages each kind of bond's median. The formation energy is from the elements' crystals and molecules, whose runs had their own cutoff and k-meshes, with no correction. The electrons' responses are plain r²SCAN's. ε∞ is from our DFT code, by perturbation theory on a 3×3×3 mesh, with the cells as VASP had relaxed them. The ions' part of κ is VASP's, with Born charges from a finite field at one k-point. The spectrum is VASP's, of independent electrons on a 3×3×3 mesh, with the empty bands raised by HSE06's shift. Tauc's line is fitted where α is 30,000 to 200,000 per cm, and no gap is given where it ends well below the cells' lowest transitions. The index is at 633 nm, from our DFT code's ε∞, with that spectrum's dispersion.", "check_against_measurements": {"summary": "Against measurements on dense films and bulk glasses of oxides and oxynitrides, this method's mean error, and its root-mean-square error in a change, were: density 1% low and 5% (45 cases); Young's modulus 18% low and 21% (29 cases); index 1% high and 3% (34 cases); dielectric constant κ 3% low and 37% (76 cases); Tauc gap 13% low and 23% (31 cases, and 1 with no value). Over amorphous materials of all sorts, they were 1% high and 2% for 50 bond lengths, and 1% high and 13% for 53 coordination numbers. No formation energy or thermal conductivity was compared. Those cases had ε∞ from VASP's finite field at one k-point, so the index and κ with our DFT code's ε∞ haven't been compared with measurements.", "properties": {"density": {"bar": "met", "least_change_taken_as_resolved": "12%"}, "Young's modulus": {"bar": "missed, with an error in a change of 21% (23% among films), against a bar of 11% and 64% for predicting no change", "least_change_taken_as_resolved": "26%"}, "refractive index": {"bar": "missed, with an error in a change of 4.1% among films, against a bar of 3.5% and 19% for predicting no change", "least_change_taken_as_resolved": "7%"}, "dielectric constant κ": {"bar": "missed, with an error in a change of 37% (45% among films), against a bar of 15% and 90% for predicting no change", "least_change_taken_as_resolved": "57%"}, "mean bond length": {"bar": "missed, with an error in a change of 2.7% among films, against a bar of 2% and 22% for predicting no change", "least_change_taken_as_resolved": "4%"}, "mean coordination number": {"bar": "missed, with an error in a change of 13% (15% among films), against a bar of 10% and 69% for predicting no change", "least_change_taken_as_resolved": "17%"}}}, "atoms_in_the_cell": {"Al": 7, "Ga": 13, "O": 53, "Zn": 23}, "density_g_per_cm3": 4.835, "youngs_modulus_gpa": 100.251, "mean_coordination": 4.233, "mean_bond_length_angstrom": 1.913, "formation_energy_ev_per_atom": -2.002, "static_dielectric_constant": 10.544, "refractive_index": 1.904, "bulk_modulus_gpa": 101.168, "shear_modulus_gpa": 37.552, "electronic_dielectric_constant": 3.508, "hse06_gap_between_levels_at_gamma_ev": 3.053, "failures": [], "structure_from_the_learned_potential": {"cubic_cell_side_angstrom": 10.6, "positions_angstrom": {"Al": [[2.638, 0.714, 10.222], [4.092, 1.673, 5.191], [7.17, 8.801, 8.6], [9.396, 3.458, 2.853], [4.31, 7.314, 8.432], [1.989, 8.838, 9.986], [9.376, 8.669, 0.407]], "Ga": [[2.495, 6.861, 3.53], [1.359, 2.914, 4.577], [5.79, 10.202, 3.753], [9.714, 2.087, 7.775], [0.059, 6.192, 1.612], [5.547, 5.642, 2.192], [7.057, 1.355, 8.989], [5.061, 4.768, 5.275], [7.191, 0.02, 1.491], [5.971, 4.615, 8.191], [10.226, 8.676, 3.631], [3.242, 3.165, 1.619], [1.941, 0.583, 7.252]], "O": [[2.206, 10.14, 8.861], [6.583, 4.911, 6.448], [2.412, 1.895, 5.699], [2.199, 2.567, 2.951], [5.297, 6.03, 9.163], [3.657, 8.307, 3.587], [9.124, 9.834, 4.587], [0.265, 8.465, 10.056], [4.186, 4.332, 7.063], [9.24, 3.03, 1.177], [7.902, 8.192, 10.097], [9.285, 5.104, 6.199], [4.723, 1.113, 6.725], [4.177, 0.442, 3.957], [1.193, 4.484, 5.463], [4.54, 6.814, 1.278], [2.389, 9.747, 6.15], [10.316, 2.29, 3.884], [10.152, 5.06, 2.959], [7.862, 3.851, 3.665], [7.25, 5.754, 1.506], [1.02, 7.483, 4.541], [7.193, 10.466, 8.016], [7.745, 5.053, 9.008], [3.444, 5.609, 4.53], [1.073, 1.384, 0.351], [1.079, 6.487, 7.4], [8.759, 1.917, 9.323], [5.022, 3.052, 4.617], [0.15, 0.868, 6.951], [9.808, 7.843, 1.914], [2.551, 4.237, 0.306], [0.001, 3.54, 8.621], [2.547, 1.905, 8.688], [1.832, 6.561, 1.864], [0.964, 9.978, 3.201], [5.064, 3.792, 1.845], [5.837, 2.851, 8.911], [7.921, 7.917, 7.303], [5.387, 8.689, 8.488], [8.488, 2.136, 6.411], [8.91, 7.271, 4.358], [8.933, 10.288, 0.975], [2.869, 9.71, 0.635], [2.827, 7.364, 9.48], [3.804, 7.189, 6.73], [6.047, 9.142, 5.264], [3.756, 1.72, 0.581], [10.292, 5.661, 10.508], [5.931, 6.004, 4.011], [6.939, 0.967, 3.1], [6.037, 9.311, 2.133], [6.526, 1.017, 0.13]], "Zn": [[1.81, 8.017, 6.459], [4.104, 2.562, 7.844], [9.708, 1.348, 0.356], [2.702, 5.444, 6.417], [6.997, 6.409, 10.327], [4.216, 8.727, 1.64], [0.474, 6.709, 9.157], [7.951, 6.04, 3.301], [9.081, 4.12, 10.127], [10.368, 5.93, 4.792], [5.445, 2.587, 0.266], [2.582, 9.876, 4.227], [5.417, 10.008, 6.997], [1.464, 3.163, 9.796], [3.061, 6.056, 0.355], [6.306, 2.771, 3.198], [1.145, 0.984, 2.282], [7.992, 3.758, 5.612], [8.002, 8.588, 5.514], [9.531, 0.936, 5.224], [8.157, 6.084, 7.334], [0.261, 4.681, 7.162], [4.846, 7.542, 5.005]]}}, "structure_relaxed_by_dft": {"cubic_cell_side_angstrom": 10.579, "positions_angstrom": {"Al": [[2.623, 0.718, 10.206], [4.093, 1.671, 5.183], [7.165, 8.794, 8.591], [9.373, 3.448, 2.857], [4.298, 7.313, 8.411], [1.976, 8.82, 9.969], [9.359, 8.643, 0.408]], "Ga": [[2.504, 6.837, 3.513], [1.357, 2.905, 4.571], [5.801, 10.188, 3.751], [9.681, 2.073, 7.76], [0.065, 6.161, 1.601], [5.542, 5.644, 2.192], [7.031, 1.364, 8.945], [5.045, 4.764, 5.261], [7.185, 0.011, 1.476], [5.938, 4.619, 8.178], [10.2, 8.658, 3.62], [3.235, 3.168, 1.616], [1.932, 0.581, 7.239]], "O": [[2.199, 10.12, 8.845], [6.561, 4.924, 6.434], [2.415, 1.891, 5.7], [2.193, 2.558, 2.949], [5.264, 6.029, 9.165], [3.664, 8.288, 3.583], [9.081, 9.824, 4.554], [0.255, 8.44, 10.023], [4.169, 4.326, 7.062], [9.2, 3.018, 1.187], [7.877, 8.183, 10.092], [9.258, 5.08, 6.182], [4.735, 1.119, 6.714], [4.18, 0.448, 3.944], [1.192, 4.475, 5.462], [4.545, 6.819, 1.264], [2.406, 9.727, 6.142], [10.284, 2.283, 3.889], [10.156, 5.032, 2.964], [7.843, 3.859, 3.662], [7.252, 5.729, 1.504], [1.031, 7.469, 4.533], [7.203, 10.444, 7.985], [7.712, 5.04, 8.992], [3.43, 5.554, 4.496], [1.064, 1.389, 0.352], [1.08, 6.47, 7.376], [8.729, 1.935, 9.317], [5.026, 3.042, 4.613], [0.135, 0.851, 6.929], [9.792, 7.815, 1.908], [2.54, 4.241, 0.298], [10.572, 3.528, 8.603], [2.528, 1.905, 8.677], [1.838, 6.556, 1.84], [0.964, 9.963, 3.202], [5.06, 3.793, 1.839], [5.817, 2.854, 8.898], [7.922, 7.901, 7.307], [5.383, 8.681, 8.474], [8.429, 2.122, 6.412], [8.902, 7.252, 4.356], [8.939, 10.261, 0.98], [2.856, 9.696, 0.64], [2.814, 7.357, 9.442], [3.817, 7.169, 6.702], [6.051, 9.128, 5.264], [3.75, 1.717, 0.58], [10.26, 5.63, 10.476], [5.926, 6.016, 4.009], [6.948, 0.973, 3.088], [6.037, 9.277, 2.133], [6.501, 0.995, 0.111]], "Zn": [[1.813, 7.995, 6.429], [4.086, 2.554, 7.841], [9.685, 1.344, 0.354], [2.693, 5.436, 6.404], [6.968, 6.402, 10.314], [4.211, 8.726, 1.636], [0.462, 6.68, 9.129], [7.943, 6.018, 3.306], [9.031, 4.093, 10.11], [10.357, 5.914, 4.794], [5.446, 2.583, 0.272], [2.587, 9.854, 4.217], [5.411, 9.985, 6.981], [1.45, 3.169, 9.78], [3.078, 6.049, 0.329], [6.299, 2.769, 3.18], [1.139, 0.983, 2.279], [7.948, 3.746, 5.609], [7.998, 8.567, 5.516], [9.493, 0.933, 5.21], [8.137, 6.066, 7.319], [0.253, 4.658, 7.149], [4.866, 7.54, 4.991]]}}, "run_times": ["r²SCAN response to a field in our DFT code, 4 runs (96 to 98 atoms): 24 to 30 s each on one H100."]}